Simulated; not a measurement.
{"formula": "InTaO4", "space_group": "P2/c", "property": "Seebeck coefficient against doping and temperature", "of": {"carriers": "holes"}, "method": {"name": "Boltzmann equation at a constant relaxation time, on r²SCAN's bands with spin–orbit coupling", "program": "The DFT code and BoltzTraP2 26.3.1", "known_error": "In our only tests with gaps over 1 eV in r²SCAN, on three oxides and TiCoSb, whose gaps reach 2.2 eV, it fell short of all 14 measured coefficients, typically by a third."}, "notes": ["BoltzTraP2 interpolated the bands from 440 k-points that symmetry leaves distinct, and misses further points near the edges by about 2 meV.", "Each mass is that of one parabolic band with as many holes and the same conductivity or Seebeck coefficient.", "The values without an axis are for grains of all orientations side by side. In so low a symmetry the axes are the conductivity's principal ones, which are found anew at each doping and temperature.", "While one sign of carrier conducts, the coefficient depends on how the relaxation time changes with energy, and not on its length. The second set of values has scattering in proportion to the density of states, which in doped crystals missed measurements by more, nearly always falling short, and sometimes had the wrong sign.", "Doping only moves the Fermi level in the static crystal's bands, which is crude at 10²¹ per cm³. Phonon drag and polarons are left out, and whether the crystal can be so doped or so heated isn't calculated.", "The remaining notes are on the crystal's structure and ground state.", "In a wide-gap oxide of Ti, V, Nb, Ta, Mo or W, the gap in r²SCAN is typically 0 to 15% below the measured edge of absorption, by our tests."], "caution": "Some of these results are doubtful; see the notes after them.", "values": {"net_doping_per_cm3": [1e+18, 1e+19, 1e+20, 1e+21], "seebeck_coefficient_microvolt_per_K": {"300 K": [698, 500, 309, 159], "600 K": [831, 633, 436, 247], "900 K": [884, 686, 488, 292]}, "seebeck_coefficient_with_scattering_by_density_of_states_microvolt_per_K": {"300 K": [598, 400, 206, 40], "600 K": [726, 528, 331, 148], "900 K": [804, 606, 408, 219]}, "seebeck_coefficient_by_axis_microvolt_per_K": {"best conducting": {"300 K": [693, 495, 303, 153], "600 K": [842, 644, 447, 262], "900 K": [895, 696, 498, 302]}, "second": {"300 K": [713, 515, 325, 176], "600 K": [831, 633, 435, 242], "900 K": [880, 681, 483, 288]}, "third": {"300 K": [687, 490, 298, 147], "600 K": [815, 617, 420, 232], "900 K": [873, 675, 477, 282]}}, "conductivity_over_relaxation_time_1e18_per_ohm_m_s": {"300 K": [0.0096, 0.096, 0.93, 7.3], "600 K": [0.0057, 0.057, 0.56, 5.2], "900 K": [0.0043, 0.043, 0.43, 4.1]}, "conductivity_over_relaxation_time_by_axis_1e18_per_ohm_m_s": {"best conducting": {"300 K": [0.011, 0.11, 1.1, 8.3], "600 K": [0.0064, 0.064, 0.63, 6.0], "900 K": [0.0052, 0.052, 0.52, 5.0]}, "second": {"300 K": [0.0092, 0.091, 0.89, 7.6], "600 K": [0.0061, 0.061, 0.6, 5.5], "900 K": [0.0046, 0.046, 0.45, 4.3]}, "third": {"300 K": [0.0085, 0.085, 0.81, 6.2], "600 K": [0.0045, 0.045, 0.44, 4.0], "900 K": [0.0032, 0.032, 0.32, 3.0]}}, "fermi_level_below_the_valence_band_top_eV": {"300 K": [-0.14, -0.08, -0.02, 0.06], "600 K": [-0.37, -0.25, -0.13, 0.0], "900 K": [-0.62, -0.44, -0.26, -0.08]}, "conductivity_mass_in_electron_masses": {"300 K": [2.9, 3.0, 3.0, 3.8], "600 K": [5.0, 5.0, 5.0, 5.5], "900 K": [6.5, 6.5, 6.6, 6.8]}, "seebeck_mass_in_electron_masses": {"300 K": [4.9, 4.9, 5.1, 6.7], "600 K": [6.8, 6.8, 6.9, 7.1], "900 K": [6.9, 6.9, 6.9, 6.9]}, "highest_power_factor_over_relaxation_time_1e10_W_per_m_K2_s": {"300 K": 19, "600 K": 32, "900 K": 35}, "doping_at_that_power_factor_per_cm3": {"300 K": 1e+21, "600 K": 1e+21, "900 K": 1e+21}, "seebeck_coefficient_at_that_power_factor_microvolt_per_K": {"300 K": 159, "600 K": 247, "900 K": 292}, "gap_of_these_bands_eV": 4.25}, "structure": {"cell": {"a": 4.843, "b": 5.799, "c": 5.168, "beta": 91.31}, "sites": [["In", "2e", 0, 0.1772, 0.25], ["Ta", "2f", 0.5, 0.6733, 0.25], ["O", "4g", 0.2404, 0.1202, 0.5994], ["O", "4g", 0.2856, 0.3969, 0.0633]], "relaxed_in": "r²SCAN", "starting_structure": "a measured one from the Crystallography Open Database"}, "ground_state": {"method": "r²SCAN", "program": "dft", "energy_above_hull_meV_per_atom": 0, "magnetic_order": "none"}, "notes_on_the_results": {"notes": ["The bands have a gap of 4.25 eV, against a gap of 4.26 eV without spin–orbit coupling.", "Within 0.3 eV of their top, the valence bands have maxima at a point near k = (0.33, 0, −0.26) (2 valleys), at the zone-boundary point k = (0.5, 0, 0) (one valley, 0.07 eV lower), at the zone-boundary point k = (0, 0.5, 0) (one valley, 0.08 eV lower), at a point near k = (0.24, 0.5, −0.28) (2 valleys, 0.25 eV lower) and further off at other points. Here k is in the reciprocal axes of the conventional cell. Valleys with a barrier of under 15 meV between them count as one.", "The highest power factor is sought among the dopings of 10¹⁷ to 10²¹ per cm³ that give the coefficient the carriers' own sign, and leave the Fermi level within 0.5 eV of the gap. At 300, 600 and 900 K it is still rising at one of those limits."]}, "run_times": {"this_property": ["r²SCAN+SOC single point with band energies, 4 runs (12 atoms, 72 k-points): from 21 s (bands at 5 k-points) to 2.0 min (bands at 299 k-points) on 16 vCPUs, summing to 3.4 min.", "BoltzTraP2, band interpolation and Boltzmann transport (12 atoms, 13 bands, 440 irreducible k-points): 33 s on 4 vCPUs (Intel Xeon).", "BoltzTraP2, band interpolation and search for valleys (12 atoms, 13 bands, 440 irreducible k-points): 25 s on 4 vCPUs (Intel Xeon).", "Together these used 58 vCPU-minutes."]}}